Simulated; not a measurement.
{"material": "amorphous Si₄O₅N₂", "defect": "Cl in place of O", "method": "These results are calculated by density functional theory, in the hybrid HSE06 unless a key names another functional. The film is modelled by 6 periodic cells, with no surface, which were chosen from 32 for a low energy, a wide gap and few dangling bonds. First learned NEP potentials quenched them from the melt at about 4 K/ps and a chosen density, with springs against gas molecules, and the learned PET-MAD-S 1.6 annealed those. r²SCAN then aged each by keeping whichever of over 100 local disturbances lowered it, and r²SCAN+rVV10 relaxed it to zero stress. Plain r²SCAN then relaxed its atoms once more. Each site is a random O atom of a cell. The film only relaxes about the defect, and isn't melted or annealed with it, so an impurity that was there during growth may be bonded otherwise. Our plane-wave PAW DFT code relaxed each charge at fixed volume and spin, first in r²SCAN (500 eV) from distorted starts and from the neighbouring charges' structures, and then in HSE06 (450 eV) from the best of those, at the k-point (¼, ¼, ¼), with Γ too for the band edges. Spin–orbit coupling and zero-point motion are left out. Charged cells have Kumagai and Oba's correction, and vertical levels that of Gake et al., both in our own code, with the film's dielectric constants from perturbation theory in r²SCAN, at Γ in one to three of its cells.", "known_error": "In our tests, mostly on vacancies, H and main-group guests in oxides and nitrides, a site's thermodynamic level in HSE06 moved by 0.05 eV in VASP at the same structures (root mean square), by 0.2 in a cell four times as large, and by 0.2 with 60% more starts, which moved a mean of six sites by 0.1. Most hardly moved, and a few by 1 eV or more. Those starts moved HSE06's vertical levels by 0.4 eV, and formation energies in both HSE06 and r²SCAN by 0.2, apart from two sites in Si₃N₄. Where we compared them, HSE06's gaps of such cells lay from about 1.5 eV under measured ones (SiO₂ and AlN) to about 1 over (Nb₂O₅), so whether a level near an edge is in a real film's gap isn't settled.", "check_against_measurements": "We found no measured level of an identified defect in an amorphous nitride. In HSE06, eleven vertical levels in amorphous oxides were 0.9 eV from measured absorption, photoemission and detrapping energies (root mean square), which misses our bar of 0.6, though an absorption also has the attraction that these leave out. The error in a change was 1.2 eV, against 2.1 for predicting none. HSE06's thermodynamic levels in two silicate glasses failed against redox potentials in melts: under 80% of pairs were in order, and changes were worse than predicting none. A melt compensates each charge and these cells don't, and the errors follow the defect's charge, by about 1 eV for each unit.", "warnings": ["Some of these results are doubtful; see the notes after them."], "definitions": "A level is the Fermi level at which two relaxed charges are equal in energy, whatever barrier lies between them. A vertical level keeps the atoms of its first charge, and has no attraction between electron and hole. Each method's edges are its own highest filled and lowest empty levels of the same cell with nothing added. They can be tail states, and they and the film's own traps can lie on the miscoordinated atoms that a fast quench leaves. U is the level at which a charge gains an electron less that at which it loses one. It is given only at sites where every carrier is on or beside the defect, so its mean needn't be the difference of the mean levels. A carrier counts as spread if under about half of it lies in a sphere of 15 atoms' volume. So small a cell can't hold a shallow, hydrogen-like state. A state with no unpaired electron is spin-restricted. Each method has its own state of each charge, which is the lowest that it found, except that one with a spread carrier has to be 0.7 eV lower to count, and one with a carrier trapped elsewhere 0.5 eV. Charges that weren't tried can be lower, as the film itself can trap further carriers. A bond is any contact within 0.45 Å of the covalent radii's sum that no third atom bridges at over 80°. Formation energies have the Fermi level at the method's own valence edge, and exchange atoms with Cl₂ molecules and O₂ molecules. They leave out what the glass itself gained, where undoing the defect shows a gain. An atom's spin or share is that in its Voronoi cell.", "charges_tried": ["+1", "0", "−1"], "site": "4 of 6", "place_angstrom": [4.41, 8.71, 4.84], "bonds_of_the_O_that_was_there_in_r2scan": "Si at 1.60, Si at 1.63 Å", "the_host_cells_atoms_by_number_of_bonds_in_r2scan": {"N": {"3": 20}, "O": {"2": 50}, "Si": {"4": 40}}, "structure_before_relaxing_made_from_the_r2scan_host": {"lattice_angstrom": [[11.634, 0.081, 0.13], [0.072, 10.887, 0.218], [0.131, 0.229, 11.407]], "positions_angstrom": {"N1": [5.5, 7.4, 11.11], "N2": [5.78, 10.94, 4.86], "N3": [0.69, 7.97, 0.64], "N4": [2.12, 9.98, 9.23], "N5": [9.8, 7.62, 12.07], "N6": [10.91, 5.09, 2.33], "N7": [3.94, 0.5, 9.6], "N8": [4.57, 8.75, 9.26], "N9": [9.28, 4.69, 0.34], "N10": [4.95, 4.87, 10.03], "N11": [6.13, 4.45, 7.3], "N12": [11.59, 7.49, 3.46], "N13": [0.51, 0.34, 4.69], "N14": [11.84, 6.14, 11.01], "N15": [1.89, 5.86, 1.93], "N16": [-0.2, 3.01, 0.3], "N17": [7.74, 4.02, 9.64], "N18": [2.92, 6.78, 10.64], "N19": [6.68, 0.52, 10.71], "N20": [10.61, 3.16, 5.19], "O21": [3.92, 6.02, 3.93], "O22": [7.98, 4.08, 4.97], "O23": [8.92, 4.46, 7.3], "O24": [6.73, 4.95, 0.52], "O25": [9.63, 2.28, 8.35], "O26": [8.79, 9.92, 0.2], "O27": [10.57, 6.12, 5.68], "O28": [1.85, 9.17, 4.85], "O29": [2.54, 2.8, 7.56], "O30": [9.46, 2.97, 2.76], "O31": [3.2, 11.35, 3.69], "O32": [6.92, 0.56, 2.13], "O33": [2.06, 4.56, 9.42], "O34": [8.93, 7.74, 4.4], "O35": [6.54, 7.03, 8.44], "O36": [5.43, 2.13, 3.46], "O37": [8.08, 1.61, 4.38], "O38": [3.67, 5.8, 7.96], "O39": [4.35, 5.2, 1.32], "O40": [0.36, 2.37, 2.86], "O41": [11.3, 8.68, 9.73], "O42": [5.16, 6.63, 6.15], "O43": [5.59, 2.44, 9.02], "O44": [0.9, 9.08, 7.18], "O45": [1.57, 0.88, 11.17], "O46": [10.46, 4.46, 9.43], "O47": [3.73, 4.32, 5.83], "O48": [0.88, 5.04, 4.41], "O49": [5.04, 1.81, 0.3], "O50": [1.63, 2.74, 5.1], "O51": [3.3, 9.46, 11.58], "O52": [7.85, 8.63, 2.26], "O53": [4.09, 7.69, 2.33], "O54": [0.49, 4.34, 7.08], "O55": [3.92, 1.74, 5.64], "O56": [10.64, 1.11, 10.55], "O57": [4.25, 10.2, 7.05], "O58": [8.82, 10.91, 9.17], "O59": [7.68, 6.39, 6.2], "O60": [1.29, 9.88, 2.48], "O61": [11.31, 11.01, 8.44], "O62": [7.36, 8.97, 9.81], "O63": [6.49, 8.84, 6.5], "O64": [10.79, 8.93, 5.56], "O65": [0.68, 2.49, 9.22], "O66": [7.64, 2.49, 0.63], "O67": [10.43, 9.51, 2.14], "O68": [8.31, 6.04, 2.57], "O69": [6.32, 7.25, 3.83], "Si70": [7.95, 4.17, 11.35], "Si71": [6.58, 1.28, 0.72], "Si72": [6.5, 7.27, 6.83], "Si73": [11.42, 4.7, 5.72], "Si74": [4.72, 7.48, 3.86], "Si75": [5.26, 1.36, 10.18], "Si76": [3.51, 6.12, 2.35], "Si77": [9.15, 8.89, 1.35], "Si78": [1.83, 10.48, 3.87], "Si79": [2.94, 2.93, 6.01], "Si80": [4.4, 1.12, 4.25], "Si81": [6.09, 8.05, 9.62], "Si82": [3.78, 10.1, 8.61], "Si83": [0.57, 9.61, 8.66], "Si84": [5.26, 9.67, 5.84], "Si85": [7.92, 10.36, 10.37], "Si86": [3.96, 8.17, 10.79], "Si87": [9.54, 5.86, 1.53], "Si88": [7.63, 4.78, 6.4], "Si89": [11.87, 8.76, 2.27], "Si90": [5.44, 5.73, 11.47], "Si91": [0.53, 9.64, 5.71], "Si92": [7.81, 7.39, 3.3], "Si93": [6.11, 3.98, 9.0], "Si94": [10.92, 4.71, 10.96], "Si95": [0.54, 5.82, 3.02], "Si96": [-0.7, 3.27, 1.98], "Si97": [10.08, 0.9, 9.03], "Si98": [10.47, 7.53, 4.8], "Si99": [3.39, 5.48, 9.53], "Si100": [2.67, 10.72, 10.69], "Si101": [0.36, 1.9, 10.71], "Si102": [11.21, 7.77, 11.09], "Si103": [0.3, 2.05, 4.48], "Si104": [6.72, 1.08, 3.67], "Si105": [1.36, 3.61, 8.29], "Si106": [9.04, 2.97, 4.35], "Si107": [9.17, 3.78, 8.72], "Si108": [1.47, 6.44, 0.34], "Si109": [4.63, 5.24, 6.79], "Cl110": [4.41, 8.71, 4.84]}}, "gap_in_hse06_ev": 5.61, "gap_in_r2scan_ev": 4.63, "levels": [{"charges": "+1/0", "above_valence_edge_in_hse06_ev": 3.19, "below_conduction_edge_in_hse06_ev": 2.41, "above_valence_edge_in_r2scan_ev": 2.38, "notes_on_hse06": ["Here a carrier lies mainly on the film's atoms beyond the defect's first neighbours at charge 0, in a trap that the film has anyway or that the defect made."]}, {"charges": "0/−1", "above_valence_edge_in_hse06_ev": 1.95, "below_conduction_edge_in_hse06_ev": 3.66, "above_valence_edge_in_r2scan_ev": 1.26, "notes_on_hse06": ["Here a carrier lies mainly on the film's atoms beyond the defect's first neighbours at charge 0, in a trap that the film has anyway or that the defect made."]}, {"charges": "+1/−1", "above_valence_edge_in_hse06_ev": 2.57, "below_conduction_edge_in_hse06_ev": 3.04, "above_valence_edge_in_r2scan_ev": 1.82}], "states_in_hse06": [{"charge": "+1", "unpaired_electrons": 0, "lowest_of_the_charges_tried_at_fermi_levels": "below 2.57 eV", "formation_energy_in_hse06_ev": 2.26, "formation_energy_in_r2scan_ev": 2.96, "correction_included_in_hse06_ev": 0.46, "bonds_of_the_added_Cl": "Si at 2.14, Si at 2.16 Å", "unpaired_electrons_tried_in_either_method": [0], "starts": {"HSE06": 1, "r²SCAN": 8}, "largest_force_ev_per_angstrom": 0.049, "relaxed_positions_of_atoms_that_moved_over_0.15_angstrom": {"N7": [3.93, 0.53, 9.75], "O21": [4.13, 5.54, 3.87], "O28": [1.64, 9.2, 4.75], "O29": [2.44, 2.63, 7.54], "O33": [2.13, 4.57, 9.28], "O38": [3.78, 5.97, 7.95], "O42": [5.25, 6.51, 5.97], "O47": [3.66, 4.28, 5.99], "O53": [4.14, 7.46, 2.58], "O57": [4.5, 10.45, 7.27], "Si74": [4.86, 7.0, 4.03], "Si76": [3.55, 5.92, 2.37], "Si78": [1.7, 10.54, 3.82], "Si82": [3.81, 10.19, 8.74], "Si84": [5.44, 9.88, 6.08], "Cl110": [3.98, 8.63, 5.14]}}, {"charge": "0", "unpaired_electrons": 1, "carriers": "some trapped elsewhere in the film", "formation_energy_in_hse06_ev": 5.46, "formation_energy_in_r2scan_ev": 5.34, "bonds_of_the_added_Cl": "Si at 1.96 Å", "atoms_with_most_spin": [{"atom": "Si84", "spin": 0.69, "from_the_added_atom_angstrom": 3.2, "bonds": "O at 1.64, O at 1.67, N at 1.72 Å"}], "other_minima": [{"uncorrected_energy_over_this_in_hse06_ev": 0.27, "unpaired_electrons": 1}], "unpaired_electrons_tried_in_either_method": [1], "starts": {"HSE06": 3, "r²SCAN": 15}, "largest_force_ev_per_angstrom": 0.013, "relaxed_positions_of_atoms_that_moved_over_0.15_angstrom": {"N7": [3.92, 0.53, 9.77], "O21": [4.06, 5.68, 3.74], "O28": [1.69, 9.2, 4.88], "O39": [4.25, 4.88, 1.12], "O53": [4.18, 7.32, 2.08], "O57": [4.46, 10.43, 7.28], "O69": [6.39, 7.06, 3.76], "Si74": [4.81, 7.14, 3.61], "Si76": [3.52, 5.79, 2.2], "Si82": [3.83, 10.18, 8.75], "Si84": [5.97, 10.41, 6.55], "Cl110": [4.17, 8.71, 4.61]}}, {"charge": "−1", "unpaired_electrons": 0, "carriers": "on or beside the defect", "lowest_of_the_charges_tried_at_fermi_levels": "above 2.57 eV", "formation_energy_in_hse06_ev": 7.4, "formation_energy_in_r2scan_ev": 6.6, "correction_included_in_hse06_ev": 0.18, "bonds_of_the_added_Cl": "Si at 2.06 Å", "shortest_new_or_shortened_unbridged_contacts_between_the_films_cations": ["Si74–Si84 at 2.40 Å"], "unpaired_electrons_tried_in_either_method": [0, 2], "starts": {"HSE06": 1, "r²SCAN": 21}, "largest_force_ev_per_angstrom": 0.03, "relaxed_positions_of_atoms_that_moved_over_0.15_angstrom": {"N7": [3.98, 0.57, 9.47], "N15": [1.84, 5.62, 1.93], "N18": [2.86, 6.79, 10.49], "O21": [3.87, 6.77, 3.67], "O28": [1.99, 9.25, 4.92], "O39": [4.42, 5.19, 1.46], "O45": [1.62, 1.02, 11.1], "O47": [3.76, 4.39, 5.67], "O51": [3.28, 9.68, 11.5], "O53": [3.24, 7.47, 1.22], "Si74": [4.92, 7.99, 4.06], "Si76": [3.42, 6.22, 2.2], "Si86": [3.9, 8.17, 11.05], "Si100": [2.69, 10.86, 10.59], "Cl110": [4.89, 9.3, 2.48]}}], "notes_on_the_results": {"warnings": ["HSE06 often shares a hole between two O in silica, as at five of our six sites of Al there, where spin resonance finds it on one."]}}